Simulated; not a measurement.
{"formula": "Hf3ZrO8", "space_group": "P-1", "property": "pair of antisites", "of": {"defect": "Hf and Zr on each other's sites", "charge": 0}, "method": {"name": "r²SCAN supercell, relaxed in a fixed cell", "program": "dft", "known_error": "It wasn't checked against measurement; in seven tests a larger cell changed it by up to 0.34 eV, and may change it by more where the two atoms aren't neighbours or leave their sites."}, "notes": ["Two nearby atoms of unlike elements, from among Hf and Zr, were exchanged in a supercell of 96 atoms that repeats every 10.6 Å, and all atoms were relaxed in the fixed cell.", "Only the neutral defect was calculated, though in a crystal with a gap a charged one may cost less.", "An element's sites are numbered in the order in which the structure lists them.", "The values leave out spin–orbit coupling.", "The remaining notes are on the crystal's structure and ground state.", "The gap in r²SCAN is typically 20 to 30% too narrow, by our tests."], "values": {"energy_to_exchange_two_nearby_atoms_eV": 0.0}, "structure": {"cell": {"a": 5.124, "b": 5.304, "c": 10.385, "alpha": 89.94, "beta": 89.92, "gamma": 80.54}, "sites": [["Hf", "2i", 0.2232, 0.2082, 0.4791], ["Hf", "2i", 0.2236, 0.2084, 0.9794], ["Hf", "2i", 0.2244, 0.7089, 0.7712], ["Zr", "2i", 0.224, 0.7088, 0.2711], ["O", "2i", 0.0497, 0.9791, 0.1281], ["O", "2i", 0.0504, 0.4769, 0.1206], ["O", "2i", 0.0526, 0.9777, 0.6284], ["O", "2i", 0.0536, 0.4797, 0.6207], ["O", "2i", 0.4289, 0.3458, 0.8335], ["O", "2i", 0.4303, 0.342, 0.3333], ["O", "2i", 0.4306, 0.844, 0.4175], ["O", "2i", 0.4314, 0.8451, 0.9164]], "relaxed_in": "r²SCAN", "starting_structure": "an ordered model of a disordered alloy, made by putting other elements into a structure from the Materials Project or the Crystallography Open Database and relaxing it with the learned potential PET-OMat"}, "ground_state": {"method": "r²SCAN", "program": "dft", "energy_above_hull_meV_per_atom": 0, "magnetic_order": "none"}, "notes_on_the_results": {"notes": ["The cheapest pair is Hf3–Zr (3.47 Å), whose exchange takes 0.00 eV.", "The mean distance to the atoms that were nearest to each site goes from 2.15 to 2.16 Å with Zr on Hf3's site (7 O, which end at 2.05 to 2.27 Å) and from 2.16 to 2.15 Å with Hf on Zr's site (7 O, which end at 2.04 to 2.25 Å).", "The crystal's gap in r²SCAN is 4.43 eV, and the swap leaves no level deep in it, and no free electrons or holes.", "A learned potential (PET-OMat) gave DFT its first guesses, and found no other low minimum by pushing the atoms around this pair, leaving aside any in which it goes back. Also relaxed: Hf1–Zr (3.92 Å), at the same energy; Hf1–Zr (3.44 Å), at the same energy; Hf1–Zr (3.42 Å), at the same energy; Hf3–Zr (3.32 Å), at the same energy; Hf3–Zr (3.56 Å), at the same energy; Hf2–Zr (3.92 Å), at the same energy; Hf2–Zr (3.45 Å), at the same energy."]}, "run_times": {"this_property": ["The learned potential PET-OMat, relaxations of a supercell with an antisite pair (96 atoms, 8 defect positions): 38 s on 16 vCPUs (Intel Xeon).", "r²SCAN relaxation in a fixed cell, 9 runs (96 atoms, 8 k-points, 4 steps): 51 to 98 s each on 16 vCPUs (AMD EPYC), summing to 10 min.", "r²SCAN single point, 25 runs: from 12 s (24 atoms, 72 k-points) to 1.9 min (96 atoms, 8 k-points, spin-polarised) on 16 vCPUs (AMD EPYC), summing to 37 min.", "r²SCAN single point (24 atoms, 32 k-points): 18 s on 4 vCPUs (AMD EPYC).", "Together these used 13 vCPU-hours.", "Its runs, timed or not, include those on the perfect crystal."]}}